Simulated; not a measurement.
{"formula": "Ti2ZnIn", "space_group": "P4/mmm", "property": "a calculation that gave no result", "of": {"calculation": "magnetocrystalline anisotropy", "settings": {"functional": "r2SCAN", "self-consistent": false}}, "method": {"name": "magnetocrystalline anisotropy, for the crystal as relaxed in r²SCAN", "program": "dft"}, "notes": ["The remaining notes are on the crystal's structure and ground state.", "r²SCAN can give a metal moments that are too large, or that the real one lacks, and can choose the wrong order."], "structure": {"cell": {"a": 4.032, "c": 4.271}, "sites": [["Ti", "2e", 0, 0.5, 0.5], ["Zn", "1a", 0, 0, 0], ["In", "1c", 0.5, 0.5, 0]], "relaxed_in": "r²SCAN", "starting_structure": "a calculated one from the Alexandria database"}, "ground_state": {"method": "r²SCAN", "program": "dft", "energy_above_hull_meV_per_atom": 0, "magnetic_order": "antiferromagnetic"}, "notes_on_the_results": {"notes": ["The anisotropy is not settled, since the spins' response to spin–orbit coupling could not be solved."]}, "run_times": {"this_calculation": ["r²SCAN single point with force-theorem magnetic anisotropy, stopped by an error (8 atoms, 405 k-points, spin-polarised): 19 s on 16 vCPUs (AMD EPYC)."]}}